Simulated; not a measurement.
{"formula": "Mo3Ge", "space_group": "Pm-3n", "property": "shifts of the vibrations at Γ with pressure", "method": {"name": "harmonic modes at Γ, from force constants by perturbation theory in r²SCAN, in cells with 2% less and more volume, with the shape and atoms relaxed", "program": "The DFT code, with our own scripts for the modes and their slopes", "known_error": "In our only test on a metal, Sb, the slope was nearly twice the measured one, while in 14 insulators without moments, half of 62 measured slopes, all under 10 cm⁻¹ per GPa, were met within 0.4."}, "notes": ["A Grüneisen parameter is −d ln ν/d ln V, and a slope is that times the frequency over the bulk modulus, both at zero pressure and 0 K.", "In our tests, two codes' Grüneisen parameters differed by up to 0.15 for lines above 170 cm⁻¹, and mostly by up to 0.4 for those from 90 to 150, and none under 90 was compared. For a line near 90 cm⁻¹ that pressure softens fast, they were −5.9 and −4.4.", "The k-points can move a metal's low modes far: in our tests a denser mesh raised one by half in one metal, and made a large imaginary one real in another."], "caution": "Some of these results are doubtful; see the notes after them.", "values": {"highest_mode_slope_cm-1_per_GPa": 2.9, "highest_mode_gruneisen_parameter": 2.83, "least_gruneisen_parameter_of_modes_from_50_cm-1": 1.44, "modes": [{"frequency_cm-1": 138, "symmetry": "T1u", "allowed_in": "infrared", "gruneisen_parameter": 1.7, "slope_cm-1_per_GPa": 0.9, "kinetic_energy_and_motion": "Mo 93%"}, {"frequency_cm-1": 146, "symmetry": "T2u", "allowed_in": "neither Raman nor infrared", "gruneisen_parameter": 2.0, "slope_cm-1_per_GPa": 1.2, "kinetic_energy_and_motion": "Mo 50%, Ge 50%"}, {"frequency_cm-1": 186, "symmetry": "T1g", "allowed_in": "neither Raman nor infrared", "gruneisen_parameter": 1.44, "slope_cm-1_per_GPa": 1.1, "kinetic_energy_and_motion": "Mo 100%"}, {"frequency_cm-1": 199, "symmetry": "T2g", "allowed_in": "Raman", "gruneisen_parameter": 1.56, "slope_cm-1_per_GPa": 1.2, "kinetic_energy_and_motion": "Mo 100%"}, {"frequency_cm-1": 224, "symmetry": "T1u", "allowed_in": "infrared", "gruneisen_parameter": 2.0, "slope_cm-1_per_GPa": 1.8, "kinetic_energy_and_motion": "Ge 73%, Mo 27%; stretches Mo–Ge"}, {"frequency_cm-1": 242, "symmetry": "A2g", "allowed_in": "neither Raman nor infrared", "gruneisen_parameter": 2.78, "slope_cm-1_per_GPa": 2.7, "kinetic_energy_and_motion": "Mo 100%"}, {"frequency_cm-1": 251, "symmetry": "T2u", "allowed_in": "neither Raman nor infrared", "gruneisen_parameter": 2.15, "slope_cm-1_per_GPa": 2.1, "kinetic_energy_and_motion": "Ge 50%, Mo 50%; stretches Mo–Ge"}, {"frequency_cm-1": 259, "symmetry": "Eg", "allowed_in": "Raman", "gruneisen_parameter": 2.83, "slope_cm-1_per_GPa": 2.9, "kinetic_energy_and_motion": "Mo 100%"}], "bulk_modulus_GPa": 252}, "structure": {"cell": {"a": 4.934}, "sites": [["Mo", "6c", 0.25, 0, 0.5], ["Ge", "2a", 0, 0, 0]], "relaxed_in": "r²SCAN", "starting_structure": "a calculated one from the Materials Project"}, "ground_state": {"method": "r²SCAN", "program": "dft", "energy_above_hull_meV_per_atom": 0, "magnetic_order": "none"}, "notes_on_the_results": {"notes": ["In frozen waves, with the same functional and other k-points, the mode nearest to the one at 242 cm⁻¹ lies at 252, so that frequency is doubtful.", "If it's really a metal, free electrons largely hide the infrared lines.", "A separate calculation of its harmonic spectrum, by frozen waves, found no imaginary mode at its own wavevectors."]}, "run_times": {"this_property": ["r²SCAN relaxation in a fixed cell, 3 runs (8 atoms, 686 k-points, 1 step): 8 s each on 4 vCPUs (AMD EPYC), summing to 24 s.", "r²SCAN DFPT Γ-point phonons with their ground state, 3 runs (8 atoms, 686 k-points): 95 s to 2.3 min each on 16 vCPUs (AMD EPYC), summing to 5.5 min.", "Together these used 90 vCPU-minutes."]}}